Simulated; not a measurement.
{"material": "amorphous B₆₃Si₁₉Al₁₈ oxide", "family": "silicate glasses and oxynitrides", "design": {"base": "B", "second": "Si", "second_percent": 19, "third": "Al", "third_percent": 18, "fourth": null, "fourth_percent": 0, "nitrogen": 0}, "nominal_atomic_percent": {"Al": 6.94, "B": 24.28, "O": 61.46, "Si": 7.32}, "method": "One cell of this glass, which learned potentials quenched from the melt and DFT then relaxed. One cell's values scatter about the glass's. Springs kept the hot anions from pairing. So fast a quench leaves more disorder than a real glass has, and the composition may really crystallise or unmix. VASP then calculated the cells in r²SCAN+rVV10 at one k-point, without spin. A cell counts as relaxed if no force is over 0.15 eV/Å. A learned potential proposes how the ions follow a strain or a field, and directions in which it slides are pinned. That can leave one cell's modulus a fifth too high. The moduli are Voigt's averages, an upper bound. Neighbours are counted within 1.32 times the cation's usual distance to its three nearest anions, and their means are over the cations. The mean bond length averages each kind of bond's median. The formation energy is from the elements' crystals and molecules, whose runs had their own cutoff and k-meshes, with no correction. The electrons' responses are plain r²SCAN's. The spectrum is of independent electrons on a finer mesh, with the empty bands raised by HSE06's shift. Tauc's line is fitted where α is 30,000 to 200,000 per cm, and no gap is given where it ends well below the cells' lowest transitions. The index is at 633 nm, from ε∞ in a finite field, with that spectrum's dispersion.", "check_against_measurements": {"summary": "Against measurements on dense films and bulk glasses of oxides and oxynitrides, this method's mean error, and its root-mean-square error in a change, were: density 1% low and 5% (45 cases); Young's modulus 18% low and 21% (29 cases); index 1% high and 3% (34 cases); dielectric constant κ 3% low and 37% (76 cases); Tauc gap 13% low and 23% (31 cases, and 1 with no value). Over amorphous materials of all sorts, they were 1% high and 2% for 50 bond lengths, and 1% high and 13% for 53 coordination numbers. No formation energy or thermal conductivity was compared.", "properties": {"density": {"bar": "met", "least_change_taken_as_resolved": "12%"}, "Young's modulus": {"bar": "missed, with an error in a change of 21% (23% among films), against a bar of 11% and 64% for predicting no change", "least_change_taken_as_resolved": "26%"}, "refractive index": {"bar": "missed, with an error in a change of 4.1% among films, against a bar of 3.5% and 19% for predicting no change", "least_change_taken_as_resolved": "7%"}, "dielectric constant κ": {"bar": "missed, with an error in a change of 37% (45% among films), against a bar of 15% and 90% for predicting no change", "least_change_taken_as_resolved": "57%"}, "Tauc gap": {"bar": "missed, with an error in a change of 23%, against a bar of 9% and 39% for predicting no change", "least_change_taken_as_resolved": "26%"}, "mean bond length": {"bar": "missed, with an error in a change of 2.7% among films, against a bar of 2% and 22% for predicting no change", "least_change_taken_as_resolved": "4%"}, "mean coordination number": {"bar": "missed, with an error in a change of 13% (15% among films), against a bar of 10% and 69% for predicting no change", "least_change_taken_as_resolved": "17%"}}}, "atoms_in_the_cell": {"Al": 7, "B": 25, "O": 62, "Si": 7}, "density_g_per_cm3": 2.105, "mean_coordination": 3.41, "mean_bond_length_angstrom": 1.505, "formation_energy_ev_per_atom": -2.715, "static_dielectric_constant": 4.5, "refractive_index": 1.497, "tauc_gap_ev": 7.556, "electronic_dielectric_constant": 2.216, "hse06_gap_between_levels_at_gamma_ev": 6.993, "failures": ["It gave no elastic constants. They came out unstable, which this method's noise can cause."], "structure_from_the_learned_potential": {"cubic_cell_side_angstrom": 10.927, "positions_angstrom": {"Al": [[6.309, 2.508, 1.367], [5.269, 10.02, 8.707], [1.149, 3.256, 5.919], [2.526, 6.195, 1.27], [6.277, 4.706, 3.11], [0.442, 1.716, 3.813], [8.726, 0.897, 3.409]], "B": [[7.258, 9.713, 5.849], [2.432, 2.152, 10.198], [9.382, 2.387, 1.397], [2.18, 0.348, 5.578], [4.832, 2.584, 9.861], [0.931, 6.346, 9.755], [9.504, 6.111, 8.702], [4.392, 7.513, 7.149], [6.865, 7.178, 6.377], [5.009, 4.218, 8.157], [3.193, 8.062, 3.444], [0.03, 6.913, 4.918], [9.953, 2.111, 7.456], [7.873, 9.391, 9.824], [9.391, 0.314, 5.8], [1.416, 8.966, 5.158], [6.252, 2.068, 4.281], [10.07, 8.216, 9.832], [0.356, 10.222, 10.792], [9.063, 6.209, 6.278], [5.237, 7.796, 2.432], [7.922, 5.77, 10.594], [8.926, 5.202, 2.104], [7.591, 10.398, 1.314], [5.504, 5.28, 5.931]], "O": [[5.326, 1.866, 5.262], [8.486, 10.244, 5.587], [2.214, 4.424, 6.545], [10.517, 0.297, 10.275], [5.916, 2.832, 3.148], [1.442, 10.37, 0.634], [8.459, 5.587, 9.32], [7.988, 9.659, 0.235], [1.237, 2.24, 9.526], [3.197, 6.88, 6.988], [9.826, 6.054, 7.403], [10.258, 5.064, 2.384], [5.317, 2.045, 0.05], [0.065, 8.914, 10.469], [7.693, 6.109, 6.383], [0.341, 8.14, 5.402], [2.643, 7.571, 2.329], [5.502, 6.758, 6.465], [6.973, 9.79, 8.955], [5.369, 8.651, 1.394], [5.497, 4.339, 6.877], [9.691, 2.333, 8.789], [3.526, 2.422, 9.457], [1.34, 6.466, 0.039], [4.581, 10.143, 10.294], [1.281, 10.236, 5.649], [7.495, 1.596, 4.351], [6.61, 6.176, 10.553], [10.567, 3.035, 6.713], [1.611, 1.61, 5.408], [8.859, 8.491, 9.354], [5.776, 6.51, 2.231], [5.936, 4.307, 1.329], [1.554, 0.839, 2.862], [5.595, 5.155, 4.64], [4.586, 8.071, 3.591], [3.495, 0.11, 5.66], [8.042, 2.336, 1.265], [6.326, 0.092, 1.362], [1.436, 5.808, 8.637], [9.918, 1.992, 2.615], [7.317, 8.409, 6.281], [7.99, 4.949, 3.021], [4.001, 5.92, 0.368], [4.685, 8.601, 7.799], [10.239, 2.725, 0.392], [6.077, 10.294, 5.578], [10.041, 0.734, 4.644], [3.922, 4.946, 8.532], [0.671, 3.512, 4.162], [0.893, 6.13, 4.242], [9.54, 0.869, 7.012], [8.427, 10.517, 2.35], [1.969, 4.85, 2.238], [3.749, 10.773, 1.808], [2.522, 8.608, 4.49], [5.612, 3.373, 9.028], [9.658, 6.463, 5.109], [5.066, 0.505, 7.693], [8.665, 5.574, 0.77], [2.468, 1.85, 0.6], [10.471, 6.867, 9.501]], "Si": [[4.954, 10.178, 0.908], [2.303, 0.518, 1.506], [2.673, 5.476, 7.649], [10.649, 1.905, 9.998], [0.71, 4.878, 3.201], [5.513, 5.76, 0.739], [5.008, 0.503, 6.1]]}}, "structure_relaxed_by_dft": {"cubic_cell_side_angstrom": 10.913, "positions_angstrom": {"Al": [[6.311, 2.489, 1.358], [5.259, 10.014, 8.7], [1.143, 3.266, 5.905], [2.52, 6.201, 1.261], [6.252, 4.696, 3.092], [0.446, 1.713, 3.822], [8.723, 0.915, 3.401]], "B": [[7.246, 9.699, 5.844], [2.44, 2.146, 10.19], [9.384, 2.393, 1.403], [2.171, 0.349, 5.586], [4.846, 2.572, 9.842], [0.93, 6.343, 9.746], [9.493, 6.082, 8.683], [4.379, 7.519, 7.129], [6.852, 7.16, 6.354], [5.017, 4.216, 8.137], [3.193, 8.051, 3.45], [0.032, 6.889, 4.912], [9.931, 2.144, 7.446], [7.857, 9.379, 9.813], [9.378, 0.326, 5.806], [1.407, 8.949, 5.166], [6.243, 2.066, 4.274], [10.05, 8.204, 9.797], [0.336, 10.225, 10.772], [9.046, 6.174, 6.253], [5.233, 7.77, 2.44], [7.916, 5.755, 10.581], [8.912, 5.189, 2.108], [7.592, 10.377, 1.316], [5.483, 5.276, 5.905]], "O": [[5.315, 1.863, 5.254], [8.47, 10.245, 5.607], [2.218, 4.424, 6.534], [10.475, 0.322, 10.274], [5.904, 2.819, 3.131], [1.41, 10.369, 0.653], [8.458, 5.549, 9.31], [7.991, 9.627, 0.245], [1.239, 2.232, 9.526], [3.181, 6.886, 6.983], [9.81, 6.031, 7.382], [10.245, 5.044, 2.393], [5.335, 2.016, 0.035], [0.061, 8.923, 10.411], [7.673, 6.083, 6.357], [0.343, 8.112, 5.422], [2.658, 7.564, 2.324], [5.485, 6.75, 6.441], [6.961, 9.815, 8.958], [5.37, 8.631, 1.407], [5.501, 4.337, 6.856], [9.683, 2.384, 8.782], [3.532, 2.417, 9.442], [1.326, 6.489, 0.047], [4.561, 10.104, 10.286], [1.269, 10.221, 5.663], [7.492, 1.602, 4.352], [6.608, 6.181, 10.542], [10.538, 3.059, 6.68], [1.606, 1.614, 5.426], [8.825, 8.461, 9.335], [5.763, 6.479, 2.227], [5.929, 4.288, 1.301], [1.574, 0.84, 2.887], [5.553, 5.152, 4.612], [4.588, 8.046, 3.604], [3.487, 0.107, 5.659], [8.042, 2.317, 1.291], [6.322, 0.08, 1.361], [1.442, 5.783, 8.642], [9.932, 1.992, 2.616], [7.31, 8.388, 6.262], [7.968, 4.926, 3.013], [3.99, 5.927, 0.355], [4.687, 8.605, 7.777], [10.231, 2.749, 0.397], [6.061, 10.28, 5.571], [10.027, 0.741, 4.645], [3.931, 4.95, 8.51], [0.691, 3.506, 4.149], [0.905, 6.116, 4.235], [9.523, 0.893, 7.017], [8.423, 10.51, 2.358], [1.971, 4.843, 2.213], [3.744, 10.74, 1.814], [2.51, 8.611, 4.482], [5.621, 3.378, 9.016], [9.645, 6.435, 5.087], [5.057, 0.515, 7.691], [8.661, 5.566, 0.772], [2.486, 1.838, 0.606], [10.455, 6.853, 9.477]], "Si": [[4.95, 10.15, 0.91], [2.3, 0.511, 1.519], [2.669, 5.474, 7.64], [10.629, 1.925, 9.987], [0.719, 4.868, 3.188], [5.5, 5.744, 0.723], [4.996, 0.501, 6.098]]}}, "run_times": ["melt and quench on the learned potential PET-MAD-S 1.6 (with VASP's single points, to correct its pressure), 6 runs (96 to 104 atoms): 7,959 to 12,277 s each on 4 vCPUs (AMD EPYC).", "r²SCAN+rVV10 relaxation in VASP, 6 runs (96 to 104 atoms): 219 to 1,748 s each on 16 vCPUs (AMD EPYC, Intel Xeon).", "r²SCAN response to a field in VASP, 4 runs (96 to 104 atoms): 715 to 1,468 s each on 16 vCPUs (AMD EPYC, Intel Xeon).", "r²SCAN response to a field in VASP (again, by damped steps, as the Born charges had missed their sum rule), 3 runs (96 to 104 atoms): 1,611 to 2,609 s each on 16 vCPUs (AMD EPYC).", "r²SCAN+rVV10 force constants in VASP, 4 runs (96 to 104 atoms): 628 to 853 s each on 16 vCPUs (AMD EPYC).", "r²SCAN+rVV10 elastic constants in VASP, with no result, 2 runs: 891 to 1,021 s each on 16 vCPUs (AMD EPYC).", "HSE06 levels in VASP, 4 runs (96 to 104 atoms): 135 to 267 s each on 16 vCPUs (AMD EPYC).", "r²SCAN optical spectrum in VASP, 4 runs (96 to 104 atoms): 331 to 729 s each on 16 vCPUs (AMD EPYC, Intel Xeon).", "r²SCAN+rVV10 elastic constants in VASP, 4 runs (96 to 104 atoms): 930 to 1,489 s each on 16 vCPUs (AMD EPYC, Intel Xeon)."]}